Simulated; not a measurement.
{"formula": "BaPd2SnSb", "space_group": "P2_1/m", "property": "Mössbauer parameters", "of": {"nucleus": "121Sb"}, "method": {"name": "r²SCAN", "program": "dft", "known_error": "In our tests its isomer shifts missed 16 measured ones by 0.5 mm/s on average, and its quadrupole couplings missed 83 measured ones of various elements, three of them Sb's, by 10% in the median."}, "notes": ["The parameters are for atoms at rest. Velocities are for the γ ray of 37.13 keV. The coupling is eQVzz, for the ground level's tabulated quadrupole moment Q of −543 mb (Stone, IAEA, INDC(NDS)-0833, 2021).", "The isomer shift is against InSb, from the density at the nucleus by a straight line that is fitted to the measured shifts of 16 sites. In our tests that line put InSb itself at +0.47 mm/s, and not at zero. How well it ranks similar crystals hasn't been tested.", "Spin–orbit coupling is left out, which can move the gradients at and beside Sn and Sb. In our tests it moved some heavy elements' by next to nothing, and Bi's in Bi₂Se₃ by over half."], "structure": {"cell": {"a": 4.73, "b": 4.713, "c": 10.936, "beta": 90.69}, "sites": [["Ba", "2e", 0.2449, 0.25, 0.243], ["Pd", "2e", 0.2538, 0.25, 0.6275], ["Pd", "2e", 0.7823, 0.25, 0.0008], ["Sn", "2e", 0.7507, 0.25, 0.5001], ["Sb", "2e", 0.2695, 0.25, 0.8777]], "relaxed_in": "r²SCAN", "starting_structure": "a calculated one from the Open Quantum Materials Database"}, "values": {"sites": {"Sb": {"isomer_shift_mm_per_s": 0.89, "quadrupole_coupling_mm_per_s": -3.07, "Vzz_1e21_V_per_m2": 7.01, "asymmetry": 0.11, "Vzz_axis": "at 76° to its shortest bond (to Pd)"}}}, "ground_state": {"method": "r²SCAN", "program": "dft", "energy_above_hull_meV_per_atom": 0, "magnetic_order": "none"}, "notes_on_the_results": {"notes": ["By Löwdin's projections, Sb's valence shell holds 1.54 s and 3.50 p electrons, of which the p orbital along the axis of Vzz holds 1.13 electrons, and the two across it 1.19 each on average. These counts move charge from anions to cations, so they compare only between sites with like neighbours, and to about 0.03 electron. In our tests an imbalance of under 0.2 electron followed the gradient poorly. In a few test crystals an s electron was worth about −19 mm/s of shift, and a p electron +1."]}, "run_times": {"this_property": ["r²SCAN single point with electric field gradients, 2 runs (10 atoms): 26 s (756 k-points) and 50 s (1,620 k-points) on 16 vCPUs (AMD EPYC).", "r²SCAN single point (10 atoms, 384 k-points): 22 s on 16 vCPUs (AMD EPYC).", "Together these used 26 vCPU-minutes."]}}